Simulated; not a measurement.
{"formula": "K2B12F12", "space_group": "C2/c", "property": "elastic stiffness", "method": {"name": "r²SCAN, from the stresses under strains of about 1% with the atoms relaxed, at 0 K", "program": "dft", "known_error": "In our tests of r²SCAN on semiconductors and insulators without moments, the bulk modulus was typically 6% from the measured one (167 crystals), and the shear modulus 4%, mostly too high (57)."}, "notes": ["The constants are the independent ones, in Voigt's notation, with x along a and y in the plane of a and b.", "The first three moduli are a polycrystal's, as Hill's means of Reuss's and Voigt's bounds, and they give the sound speeds and the Debye temperature. The hydrostatic bulk modulus is a single crystal's, in the limit of zero pressure. The minimum conductivity is Cahill's estimate of what vibrations alone would carry in the same solid fully disordered, at high temperature, and isn't the crystal's.", "An elastically stable crystal can still have unstable vibrations.", "The remaining notes are on the crystal's structure and ground state.", "The gap in r²SCAN is typically 20 to 30% too narrow, by our tests."], "values": {"bulk_modulus_GPa": 16.2, "shear_modulus_GPa": 8.7, "young_modulus_GPa": 22.1, "poisson_ratio": 0.27, "elastically_stable": true, "elastic_constants_GPa": {"C11": 25.4, "C12": 11.5, "C13": 9.5, "C22": 30.1, "C23": 6.6, "C33": 42.0, "C44": 5.7, "C55": 8.8, "C66": 8.8, "C15": -3.4, "C25": -2.1, "C35": -5.1, "C46": -1.6}, "density_g_per_cm3": 2.18, "hydrostatic_bulk_modulus_GPa": 15.3, "bulk_modulus_bounds_GPa": [15.3, 17.0], "shear_modulus_bounds_GPa": [8.0, 9.3], "universal_anisotropy_index": 0.91, "bulk_over_shear_modulus": 1.86, "young_moduli_along_x_y_z_GPa": [19.4, 24.7, 36.5], "linear_compressibilities_along_x_y_z_per_TPa": [26.7, 20.9, 17.6], "longitudinal_sound_speed_km_per_s": 3.57, "transverse_sound_speed_km_per_s": 2.0, "mean_sound_speed_km_per_s": 2.22, "debye_temperature_K": 283, "minimum_lattice_thermal_conductivity_W_per_m_K": 0.77}, "structure": {"cell": {"a": 8.239, "b": 14.244, "c": 11.358, "beta": 93.24}, "sites": [["K", "4a", 0, 0, 0], ["K", "4e", 0, 0.3319, 0.25], ["B", "8f", 0.0329, 0.3298, 0.901], ["B", "8f", 0.0707, 0.2285, 0.8131], ["B", "8f", 0.0709, 0.4307, 0.8124], ["B", "8f", 0.1326, 0.2669, 0.672], ["B", "8f", 0.1332, 0.3921, 0.6713], ["B", "8f", 0.1969, 0.3298, 0.8031], ["F", "8f", 0.0615, 0.3312, 0.0213], ["F", "8f", 0.1217, 0.1429, 0.8595], ["F", "8f", 0.135, 0.487, 0.3604], ["F", "8f", 0.1411, 0.1654, 0.1565], ["F", "8f", 0.2393, 0.2119, 0.6127], ["F", "8f", 0.2454, 0.4436, 0.6128]], "relaxed_in": "r²SCAN", "starting_structure": "a calculated one from the Materials Project"}, "ground_state": {"method": "r²SCAN", "program": "dft", "energy_above_hull_meV_per_atom": 105, "magnetic_order": "none"}, "run_times": {"this_property": ["r²SCAN relaxation in a fixed cell for the elastic constants, 9 runs (52 atoms, 30 k-points): from 20 s (2 steps) to 80 s (5 steps) on 16 vCPUs, summing to 6.6 min."]}}